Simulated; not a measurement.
{"formula": "BiPO4", "space_group": "P2_1/c", "property": "point defect", "of": {"defect": "N on O's site", "site": ["O", "4e", 0.3542, 0.6014, 0.0376]}, "method": {"name": "r²SCAN supercell at one k-point, searched from several starting structures in PBEsol, relaxed in VASP, given its energies by single points in our DFT code, corrected for its size, and set against HSE06's band edges", "program": "VASP 6.6.1 for the supercells' structures, with our DFT code for their energies, our DFT code for the band edges and the permittivity, and pydefect 0.10.1 for the correction", "known_error": "Twenty-four acceptors' levels were 0.26 eV from measured ones on average, and mostly too deep; formation energies were 0.5 eV off for Schottky and Frenkel pairs, nearly all in halides, and a like calculation of neutral oxygen vacancies was 0.8 eV off. All those tests but the oxygen vacancies' had VASP's energies for the supercells, and not our DFT code's. The cells weren't relaxed again in our DFT code, which would usually change the energies only slightly. A capture's relaxation and emission peak are more sensitive to that."}, "notes": ["The remaining notes are on the crystal's structure and ground state.", "With spin–orbit coupling a gap in r²SCAN is usually too narrow, so it needn't be nearer the real one than the gap without."], "structure": {"cell": {"a": 6.486, "b": 6.966, "c": 8.172, "beta": 126.43}, "sites": [["Bi", "4e", 0.1979, 0.1429, 0.2858], ["P", "4e", 0.315, 0.6623, 0.2018], ["O", "4e", 0.1418, 0.6577, 0.6233], ["O", "4e", 0.1814, 0.5067, 0.2393], ["O", "4e", 0.3542, 0.6014, 0.0376], ["O", "4e", 0.4072, 0.2042, 0.1155]], "relaxed_in": "r²SCAN", "starting_structure": "a calculated one from the Materials Project"}, "values": {"host_band_gap_eV": 5.33, "stable_charges": null, "transition_levels": [{"charges": "+3/+2", "above_valence_band_eV": null, "below_conduction_band_eV": null}, {"charges": "+2/+1", "above_valence_band_eV": null, "below_conduction_band_eV": null}, {"charges": "+1/0", "above_valence_band_eV": null, "below_conduction_band_eV": null}, {"charges": "0/-1", "above_valence_band_eV": null, "below_conduction_band_eV": null}], "formation_energy_with_fermi_level_at_valence_band_top_eV": {"+3": null, "+2": -0.16, "+1": null, "0": 2.76, "-1": 4.44}, "formation_energy_with_fermi_level_in_mid_gap_eV": 1.78, "growth_for_these_energies": {"favours_the_defect": "most", "chemical_potentials_from_elements_at_0_K_eV": {"N": -1.03, "O": -3.07}, "in_equilibrium_with": ["elemental Bi", "N₂ gas at 1000 K and 1 bar", "solid Bi₂P₄O₁₃ from the Materials Project"]}, "unpaired_electrons": {"+3": null, "+2": 1, "+1": null, "0": 1, "-1": 0}, "capture_of_a_carrier": {"charge_before": 0, "captures": "electron", "zero_phonon_line_eV": 3.64, "relaxation_energy_eV": 1.34, "mean_phonon_energy_meV": 64, "huang_rhys_factor": null, "classical_barrier_to_nonradiative_capture_eV": null, "emission_peak_if_radiative_eV": 2.3, "emission_width_at_300_K_eV": 0.75}}, "ground_state": {"method": "r²SCAN", "program": "our DFT code", "energy_above_hull_meV_per_atom": 0, "magnetic_order": "none"}, "notes_on_the_results": {"notes": ["Charges from +3 to −1 were calculated, in a supercell of 72 atoms whose images lie 9.5 Å apart. There, at one mean-value k-point, away from Γ, VASP relaxed 17 defect structures with PBEsol, and then, with r²SCAN, the best at each charge that the defect held. A relaxation stops, often at its first step in the second functional, once it is predicted to gain under 4 meV more in the first or 8 meV in the second, and that gain is counted. One that runs out of steps may have up to 50 meV left. The size correction (after Kumagai and Oba) uses a static permittivity of 21 to 72 by axis. Of three sites it is on the one that is lowest at a charge of −1, by 0.21 and 0.22 eV in PBEsol. Its other charges were started only there, and on another site its levels may differ. Of the four sites that O has, only three were calculated.", "Aligned by the mean electrostatic potential, HSE06's valence-band top lies 0.70 eV below r²SCAN's, and its conduction-band bottom 0.23 eV above r²SCAN's, whose gap is 4.40 eV with the supercell's settings. These values leave out spin–orbit coupling, which narrows the ground state's gap by 0.70 eV. Unless it is said below, a deep level stays put while those edges move, so its depth changes by that edge's shift.", "The formation energies and levels are from single points in our DFT code with r²SCAN, at the same k-point, on the structures that VASP relaxed: the perfect cell's and the defect's at charges of +3, +2, +1, 0 and −1. The elements' energies are our DFT code's too, as the chemical potentials are. The structures, the spins, the orbitals that decide which states count and the relaxation that follows a capture are VASP's. So are r²SCAN's own gap and band edges above, and the energy by which the perfect crystal traps a carrier, which therefore compares only roughly with the energies here.", "At a charge of −1, it has 1 P at 1.60 Å and 2 Bi at 2.21 Å, where O had 1 P at 1.57 Å and 2 Bi at 2.38 Å. At a charge of 0, with one unpaired electron and 70% of the atoms' spin on one N, it has 1 P at 1.66 Å and 2 Bi at 2.33 Å, where O had 1 P at 1.57 Å and 2 Bi at 2.38 Å. At a charge of +1, it has 1 O at 1.50 Å and 1 P at 1.71 Å, where O had 1 P at 1.57 Å, and lies 0.7 Å off the site. At a charge of +2, with one unpaired electron and 58% of the atoms' spin on one N, it has 1 O at 1.39 Å and 1 P at 1.75 Å, where O had 1 P at 1.57 Å, and lies 0.9 Å off the site, and one O atom has moved 0.8 Å towards the defect's site. At a charge of +3, it has 1 O at 1.29 Å, where O had 1 P at 1.57 Å (of which 1 P is now 1.77 Å away), and lies 1.0 Å off the site, and one O atom has moved 0.9 Å towards the defect's site.", "At a charge of 0 the defect can capture an electron from the conduction-band bottom, which frees 3.64 eV. The atoms then move, by 4.2 amu^½ Å in mass-weighted distance, and give 1.34 eV to phonons, so the emission peaks at 2.30 eV. Of that relaxation, 0.45 eV is the correction for the cell's size, mostly for the ions' polarisation beyond it. The motion and its forces are only those within the cell. By the forces that set off that motion, the phonons' mean energy is 64 meV. That makes the band 0.69 eV wide at half its height in the cold, and 0.75 eV at 300 K. The classical barrier to capture and the Huang–Rhys factor are too sensitive to the small forces that were left on the initial structure to be given. Any error in HSE06's gap passes into these energies. Stiff modes rule the phonons' mean energy, so a Huang–Rhys factor made from it would be a lower bound. The electron is taken from its band's edge, though by this method it first traps itself in this crystal, by 0.56 eV, which would lower the zero-phonon line by as much. In our tests in GaN, this method's emission peaks were 0.15 to 0.9 eV too low.", "N₂ and O₂ are taken as no richer than at 1000 K and 1 bar, and all else is at 0 K. With the Fermi level near enough to the valence-band top, or less than 0.89 eV below the conduction-band bottom, its energy is below zero, so it would form until it had pushed the Fermi level back.", "By this method, the last hole at a charge of +3 is bound hardly more deeply, if at all, than one that traps itself in the perfect crystal, which gains 0.67 eV with its self-interaction avoided. So it may belong or pass to the host, and that charge may not be stable. The charges +1 and 0 came out stable by no more than this method's error, so they may not all be stable. Only the nearest neighbours are listed, so longer bonds may be left out. In such a compound of Bi, HSE06's gap may be too wide as well as too narrow, and the levels' depths err with it. The edges' error also passes into the formation energies of charged states, and of those with a shallow or localised carrier.", "With two or more holes, this defect may have a lower structure than the search found, since the atoms around it can then bond or move in more ways than were tried. So the values that this is likeliest to change aren't given, and the others are for the structures that were found.", "The remaining notes are on the crystal's structure and ground state.", "Without spin–orbit coupling, a wide gap in r²SCAN of an oxide of Bi is typically within about 10% of the measured edge of absorption."]}, "run_times": {"this_property": ["Our DFT code, r²SCAN single point, 7 runs: from 11 s (24 atoms, 36 k-points) to 76 s (72 atoms, 1 k-point, spin-polarised) on 4 vCPUs, summing to 4.9 min.", "Our DFT code, HSE06 single point with band energies (24 atoms, 3×3×3 k-mesh, bands at 4 k-points): 81 s on 16 vCPUs (Intel Xeon).", "Our DFT code, r²SCAN single point with band energies (24 atoms, 72 k-points, bands at 4 k-points): 9 s on 16 vCPUs (Intel Xeon).", "Our DFT code, r²SCAN DFPT Γ-point phonons, permittivity and Born charges with their ground state (24 atoms, 36 k-points, further k-points of its own for the field's response): 58 s on 16 vCPUs (AMD EPYC).", "pydefect, finite-size charge corrections, 20 runs: 2 to 6 s each on 4 vCPUs, summing to 59 s.", "Its runs, timed or not, include those on the perfect crystal, and any on an element, but not those behind its hull of competing phases."]}}